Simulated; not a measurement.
{"film": "amorphous In₂O₃", "defect": "one added H", "method": "Plane-wave PAW DFT in VASP 6.6.1, with the potentials In_d, Ga_d_GW, Zn, O and H, at 450 eV, in a periodic amorphous cell of about 72 metal atoms, made self-consistent at the one k-point (¼, ¼, ¼). Each run begins with a rough one in PBEsol, which in a charged cell gives a BRMIX warning, as it starts from neutral atoms. Every run is a single point at a structure that r²SCAN relaxed in our DFT code, in a cell that a learned potential had quenched. A defect's structure is a minimum from a search about one site. It needn't be the lowest there, nor its charge the stable one. The cell has one defect for about 100 O, and a uniform background cancels any charge. Its O are matched to the perfect film's by the least movement, which also names any vacant site, and a distance from the defect is from the nearest of that site and its H. r²SCAN and LAK are meta-GGAs, and HSE06 is a screened hybrid. A quadrupole coupling, as NMR sees it, is C_Q = eQV_zz/h, where V_zz is the largest principal value in size of the electric field gradient at the nucleus, with the atoms at rest and no spin. η is that tensor's asymmetry, from 0 to 1, and near 1 the sign of C_Q means little. Q is 2.85783 for ²H, −25.58 for ¹⁷O, 772 for ¹¹⁵In, 107 for ⁷¹Ga and 122 for ⁶⁷Zn, in mb (Pyykkö, Mol. Phys. 116, 1328, 2018), the last good to 8%. The cores are frozen, so their polarisation is left out. The atoms described are any H, any hydroxyl's O, the nearest metal to any H on metal and, where electrons are trapped, the nearby metal or pair of metals whose spheres gain most s electrons in r²SCAN. Beside an H, those must also match the metals that hold the electrons in our DFT code. If that leaves no O or no metal, the most changed one is added, which is that within 4 Å whose 1s level the defect moves most, up or down. In, Ga and Zn count as bonded to O within 2.65, 2.35 and 2.5 Å, and to H within 2.45, 2.2 and 2.25, and H to O within 1.3.", "film's_making": "The film is modelled by 7 cubic, periodic and stoichiometric cells of 180 atoms, with no surface and no hydrogen of their own. A learned potential cooled each from a melt, at 30 K/ps from 1,900 to 700 K, at no pressure. Most compositions were cooled more slowly, but those like this one then tend to crystallise. 5 more of this film's cells were dropped for beginning to crystallise. r²SCAN relaxed the cells to zero pressure, though a cube keeps a shear stress of about 1 GPa, and aged them: it put a vacancy (neutral, and +2) or a proton at each O, or a hydride beside each metal atom, relaxed, undid that and relaxed again, and kept any form that was over 0.04 eV lower with no O–O or metal–metal bond. A wider search can still find lower ones. A sputtered or ALD film isn't made so, and its structure may differ.", "known_errors": "Against PySCF's r²SCAN with all electrons in 11 small molecules, the gradients at In, Ga and Zn were on average 10 to 12% too small with the usual potentials, and 2 to 4% with semicore ones, which free the next s and p shells. With either they were about 4% too small at O, and 3% too large at H. In four cells of amorphous InGaZnO₄, semicore potentials raised In's by 10%, Ga's by 9% and Zn's by 4%. No value here is corrected for that. In five defects' cells with the usual potentials, a cutoff of 600 eV or four k-points moved an element's in r²SCAN by under 1% on average. No larger cell was tried, and no second code has repeated a film.", "lab_check": "Against seven measured couplings of Zn, Ga and O in crystalline oxides and hydroxides, r²SCAN's median miss was 20%, which misses our bar of 15%, LAK's 20% and HSE06's 18%. r²SCAN's were 20 to 26% too small at three Ga, 43% at the one Zn, and up to 17% too large at three O. With semicore potentials, which we tried afterwards, its median miss was 18%. We found none at In or H, or in a film.", "series": "Quadrupole couplings: added H atoms in amorphous In₂O₃", "cell": {"name": "cell 3, site 100", "atoms_with_no_defect": "In72 O108", "side_Å": 13.46, "film's_density_g/cm³": 6.77}, "charge": "+1", "hydrogen_is": "a hydroxyl", "atoms_within_4_Å_of_the_defect_or_described_below,_by_their_numbers_in_this_cell,_xyz_in_Å": "H 180: 0.00 0.00 0.00; O 89: 0.93 -0.32 -0.02; O 123: -1.82 0.76 0.28; In 57: 2.51 1.10 -0.06; O 100: -1.65 -1.48 -1.75; O 131: -0.22 0.49 2.78; In 50: 1.69 -2.26 -0.32; O 167: -1.54 -1.90 1.82; O 81: -1.05 1.11 -2.71; In 29: -2.25 -0.02 2.18; In 51: -2.75 0.37 -1.63; In 54: -1.74 -2.74 -0.07; In 59: 1.18 -0.99 2.90; O 141: 1.99 1.71 -2.14; O 165: 1.88 2.53 1.32; In 62: -0.39 -0.85 -3.33; In 18: -1.98 2.80 0.49; O 116: 1.70 -2.63 1.71; In 67: 0.25 2.78 -2.39; O 110: 0.16 -3.63 -0.72; O 98: 3.65 -0.44 1.02; O 118: -0.46 3.89 -0.71", "about_this_form": ["The film doesn't go back once this defect is undone, so its changes include a lasting rearrangement."], "nuclei": [{"nucleus": "²H of atom 180", "is": "a hydroxyl's H", "neighbours_(and_how_many_O_each_metal_has)": "nearest O at 0.983 and 1.99 Å; its O has In at 2.10 Å (4 O), In at 2.13 Å (5 O)", "C_Q_MHz": {"r²SCAN": 0.241, "LAK": 0.24, "HSE06": 0.242}, "η": {"r²SCAN": 0.08, "LAK": 0.08, "HSE06": 0.08}}, {"nucleus": "¹⁷O of atom 89", "is": "a hydroxyl's O", "neighbours_(and_how_many_O_each_metal_has)": "In at 2.10 Å (4 O), In at 2.13 Å (5 O); H at 0.983 Å", "from_the_defect_Å": 0.98, "in_the_perfect_film": "In at 2.04 Å (4 O), In at 2.09 Å (5 O), In at 2.14 Å (4 O)", "moved_from_there_Å": 0.67, "in_the_perfect_film_in_r²SCAN": {"C_Q_MHz": 5.06, "η": 0.59}, "C_Q_MHz": {"r²SCAN": 6.54, "LAK": 6.32, "HSE06": 6.74}, "η": {"r²SCAN": 0.88, "LAK": 0.98, "HSE06": 0.86}}, {"nucleus": "¹¹⁵In of atom 50", "is": "the most changed metal within 4 Å", "neighbours": "O at 2.04, 2.06, 2.09 and 2.10 Å; nearest metal In at 3.29 Å", "from_the_defect_Å": 2.84, "in_the_perfect_film": "O at 2.04, 2.05, 2.09 and 2.14 Å; nearest metal In at 3.18 Å", "moved_from_there_Å": 0.18, "in_the_perfect_film_in_r²SCAN": {"C_Q_MHz": -207, "η": 0.61}, "C_Q_MHz": {"r²SCAN": -227, "LAK": -226, "HSE06": -242}, "η": {"r²SCAN": 0.55, "LAK": 0.55, "HSE06": 0.55}}], "other_atoms_within_4_Å": {"columns": "the atom (and its neighbours), its distance from the defect in Å, C_Q in MHz in the perfect film in r²SCAN, the same here in r²SCAN, LAK and HSE06, and η here in r²SCAN", "rows": ["O 123 (In3) 1.99 5.58 3.51 3.23 3.72 0.28", "In 57 (5 O) 2.75 -255 -208 -205 -217 0.30", "O 100 (In3) 2.83 4.96 5.34 4.91 5.66 0.91", "O 131 (In3) 2.83 -5.02 5.52 -5.14 5.78 0.97", "O 167 (In3) 3.05 5.14 4.44 4.05 4.74 0.45", "O 81 (In3) 3.11 4.07 4.29 3.97 4.52 0.62", "In 29 (5 O) 3.13 -89 128 126 137 0.94", "In 51 (6 O) 3.22 120 -74 -74 -78 0.74", "In 54 (5 O) 3.24 -211 -164 -162 -175 0.81", "In 59 (4 O, was 5 O) 3.29 -223 -230 -227 -244 0.57", "O 141 (In4) 3.39 2.75 2.88 2.71 2.98 0.12", "O 165 (In3) 3.42 6.44 6.07 5.67 6.35 0.27", "In 62 (5 O, was 4 O) 3.46 -306 -259 -256 -275 0.93", "In 18 (6 O) 3.46 -313 -262 -260 -276 0.55", "O 116 (In3) 3.57 4.82 4.61 4.25 4.89 0.12", "In 67 (5 O) 3.68 -184 -198 -196 -209 0.68", "O 110 (In4) 3.71 -1.67 -2.27 -2.15 -2.36 0.32", "O 98 (In3) 3.81 5.42 5.31 4.99 5.54 0.44", "O 118 (In4) 3.98 -2.06 -2.11 -1.95 -2.26 0.77"]}, "run_times": ["r²SCAN ground state, with core levels and field gradients, in VASP, 2 runs (180 to 181 atoms): 461 to 570 s each on 16 vCPUs (AMD EPYC, Intel Xeon).", "LAK ground state, with core levels and field gradients, in VASP (181 atoms): 581 s on 16 vCPUs (Intel Xeon).", "HSE06 ground state, with core levels and field gradients, in VASP (181 atoms): 2,566 s on 16 vCPUs (Intel Xeon)."]}